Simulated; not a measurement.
{"formula": "Ru2CrAl", "space_group": "Fm-3m", "property": "magnetocrystalline anisotropy and orbital moments", "method": {"name": "r²SCAN with spin–orbit coupling, in the projected form, by second variation, summed by tetrahedra", "program": "dft", "known_error": "On 20 ferromagnetic metals in our tests, given their measured structures and orders, it had the measured easy direction for 16 and the anisotropy constant within a factor of two for 10, but another order can reverse its sign. r²SCAN has no unique form for spins that can tilt. On 60 random magnets with small cells, in the DFT code but with smearing, older PAW data and coarser k-meshes, the spin–orbit part in its multicollinear form, which we trust less, differed from the projected form's by a median of 21%, and had the other sign for 6. In the projected form, second variation came within 10% of self-consistent runs for 56 of the 58 of those that had both."}, "notes": ["The anisotropy is for 0 K, and includes the dipolar energy. We haven't tested the orbital moments against measurements.", "The remaining notes are on the crystal's structure and ground state.", "r²SCAN puts the magnetic metals Cr, Fe and Co too low in energy beside many of their compounds, so one that has been made can seem unstable, most of all where that element is among its competing phases.", "r²SCAN can give a metal moments that are too large, or that the real one lacks, and can choose the wrong order."], "values": {"anisotropy_constant_MJ_per_m3": -0.78, "anisotropy_energy_meV_per_magnetic_atom": -0.26, "easy_plane_at_right_angles_to": "c", "direction_is_clear_of_the_k_point_error": true, "orbital_moments_μB": {"spins along c": {"Cr": -0.013}, "spins along a": {"Cr": 0.005}}}, "structure": {"cell": {"a": 5.938}, "sites": [["Ru", "8c", 0.25, 0.25, 0.25], ["Cr", "4a", 0, 0, 0], ["Al", "4b", 0.5, 0.5, 0.5]], "relaxed_in": "r²SCAN", "starting_structure": "a calculated one from the Open Quantum Materials Database"}, "ground_state": {"method": "r²SCAN", "program": "dft", "energy_above_hull_meV_per_atom": 6, "magnetic_order": "antiferromagnetic"}, "notes_on_the_results": {"notes": ["In the calculated order, spins are opposed in 2/3 of the Cr–Cr pairs at 4.20 Å and in 1/3 at 5.94 Å. The real crystal's pattern can be another.", "Spin–orbit coupling is added to the collinear state by second variation. In r²SCAN the spin moments within atomic spheres are Cr ±1.65 μB.", "The spins lie in the plane at right angles to c. Along c they cost 0.255 meV per magnetic atom more, so K = −0.78 MJ/m³, to within about 0.01 from the k-points and how they are summed. The order has less symmetry than the crystal, and this is for the domain whose spins are reversed by the shortest step along c and kept by that along a.", "In meV per magnetic atom, the energy along a less that along c is made of −0.253 from spin–orbit coupling in second variation with smearing, −0.006 from removing the smearing and +0.003 from the dipolar fields between the atoms (without a sample's shape). Half the change in each element's spin–orbit energy is Ru −0.363, Cr +0.112, Al +0.001. That splits what two elements cause together equally between them, and would add up to the first part if second order were exact.", "Orbital moments are means over a site's atoms, projected on orthogonalised (Löwdin) atomic orbitals, in second variation, and positive where parallel to the atom's spin.", "The dipolar part is summed over the spin density of the run without spin–orbit coupling. It leaves out each atom's field on itself, taking an atom to be all the points that lie nearest to it. With touching spheres as the atoms, it would be +0.004 meV per magnetic atom, in place of +0.003.", "In its projected form, r²SCAN sees the spin density only along the direction that is being tested, so a tilt of the spins away from that direction has no exchange field.", "The finest k-mesh has 1,960 points. The directions' energies are summed on it by tetrahedra, which have no smearing but converge more slowly with the k-mesh. The density, the spin and orbital moments and the elements' shares have a Gaussian smearing of 0.1 eV. The PAW data and the cutoff, of 528 eV, are the defaults of the DFT code.", "The remaining notes are on the crystal's structure and ground state.", "The crystal lies 6 meV per atom above another structure of this formula, one from OQMD in space group P4/mmm."]}, "run_times": {"this_property": ["r²SCAN single point (16 atoms, 245 k-points, spin-polarised): 45 s on 4 vCPUs (Intel Xeon).", "NumPy and SciPy, dipolar sum over the spin density: 12 s on 4 vCPUs (Intel Xeon).", "r²SCAN single point with force-theorem magnetic anisotropy, continued from the converged state (16 atoms, 245 k-points, 1,960-point k-mesh for the non-self-consistent bands, spin-polarised): 7.5 min on 4 vCPUs (Intel Xeon).", "Together these used 34 vCPU-minutes."]}}